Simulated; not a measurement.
{"formula": "MnCuAs", "space_group": "Pnma", "property": "magnetocrystalline anisotropy and orbital moments", "method": {"name": "r²SCAN with spin–orbit coupling, in the projected form, by second variation, without the spins' canting", "program": "dft", "known_error": "On insulators with first-row d³ or high-spin d⁵ ions in our tests, it missed the measured anisotropy by up to 0.35 meV per magnetic atom. On eight of those in the DFT code, second variation missed by up to 0.13 meV, which was half of that crystal's measured value, and gave the wrong sign for one with a tiny anisotropy. r²SCAN has no unique form for spins that can tilt. On 60 random magnets with small cells, in the DFT code but with older PAW data and coarser k-meshes, the spin–orbit part in its multicollinear form, which we trust less, differed from the projected form's by a median of 21%, and had the other sign for 6."}, "notes": ["The anisotropy is for 0 K, and includes the dipolar energy. We haven't tested the orbital moments against measurements.", "The remaining notes are on the crystal's structure and ground state.", "r²SCAN can choose the wrong magnetic order, or give one to a crystal that really has none."], "caution": "Some of these results are doubtful; see the notes after them.", "values": {"anisotropy_constant_MJ_per_m3": 0.074, "anisotropy_energy_meV_per_magnetic_atom": 0.021, "easy_axis": "b", "hard_axis": "c", "direction_is_clear_of_the_known_error": false, "orbital_moments_μB": {"spins along b": {"Mn": 0.011}, "spins along a": {"Mn": 0.013}}}, "structure": {"cell": {"a": 6.554, "b": 3.845, "c": 7.22}, "sites": [["Mn", "4c", 0.0388, 0.25, 0.1768], ["Cu", "4c", 0.1182, 0.25, 0.5567], ["As", "4c", 0.2425, 0.25, 0.875]], "relaxed_in": "r²SCAN", "starting_structure": "a calculated one from the Materials Project"}, "ground_state": {"method": "r²SCAN", "program": "dft", "energy_above_hull_meV_per_atom": 49, "magnetic_order": "antiferromagnetic"}, "notes_on_the_results": {"notes": ["In the calculated order, spins are opposed in all of the Mn–Mn pairs at 3.24 Å and in all at 3.44 Å. The real crystal's pattern can be another.", "Spin–orbit coupling is added to the collinear state by second variation. In r²SCAN the spin moments within atomic spheres are Mn ±4.03 μB. Without spin–orbit coupling, and on a rough k-mesh, the gap is about 0.2 eV.", "The easiest direction comes out as b. Spins along a cost 0.0210 meV per magnetic atom more, and along c, the hardest, 0.1008. The barrier between the first two is K = 0.074 MJ/m³, to within about 0.042 from the k-points and their smearing. K is too near its error, so which direction is easier isn't settled.", "In meV per magnetic atom, the energy along a less that along b is made of −0.033 from spin–orbit coupling in second variation and +0.054 from the dipolar fields between the atoms (without a sample's shape). Half the change in each element's spin–orbit energy is Mn −0.013, Cu −0.003, As −0.017. That splits what two elements cause together equally between them, and would add up to the first part if second order were exact.", "Orbital moments are means over a site's atoms, projected on orthogonalised (Löwdin) atomic orbitals, in second variation, and positive where parallel to the atom's spin.", "The dipolar part is summed over the spin density of the run without spin–orbit coupling. It leaves out each atom's field on itself, taking an atom to be all the points that lie nearest to it.", "In its projected form, r²SCAN sees the spin density only along the direction that is being tested, so a tilt of the spins away from that direction has no exchange field. Symmetry lets the spins cant when they lie along some of these directions. The projected form leaves out the energy of that canting, which can exceed the whole anisotropy, and reverse its sign. Second variation in the multicollinear form, which includes canting but can also give an ion a false anisotropy, above all one of spin ½, would make the whole energy along a less that along b −0.0274 meV per magnetic atom, in place of +0.0210, and a the easiest direction.", "The finest k-mesh has 864 points, with a smearing of 0.05 eV. The directions are compared by their free energies at that smearing. The PAW data and the cutoff, of 528 eV, are the defaults of the DFT code.", "The remaining notes are on the crystal's structure and ground state.", "Calculated moments can open a gap as narrow as this crystal's in one that is really a metal, as r²SCAN's do in TaSe₂, though a real gap may also be wider."]}, "run_times": {"this_property": ["r²SCAN single point (12 atoms, 108 k-points, spin-polarised): 27 s on 4 vCPUs (Intel Xeon).", "NumPy and SciPy, dipolar sum over the spin density: 5 s on 4 vCPUs (Intel Xeon).", "r²SCAN single point with force-theorem magnetic anisotropy, continued from the converged state, 2 runs (12 atoms, 108 k-points, 864-point k-mesh for the non-self-consistent bands, spin-polarised): 4.1 to 6.1 min each on 4 vCPUs (Intel Xeon).", "Together these used 43 vCPU-minutes."]}}